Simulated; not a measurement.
{"formula": "Cu3Ag", "space_group": "Pmma", "property": "electric field gradients and quadrupole couplings", "method": {"name": "r²SCAN", "program": "dft", "known_error": "In our tests on 74 crystals, 83 quadrupole couplings of various elements lay typically 10% from the measured ones, and within 25% four times in five, though small ones can be far off."}, "caution": "Some of these results are doubtful; see the notes after them.", "values": {"sites": null}, "structure": {"cell": {"a": 3.748, "b": 3.706, "c": 7.451}, "sites": [["Cu", "2e", 0.25, 0, 0.1118], ["Cu", "2e", 0.25, 0, 0.642], ["Cu", "2f", 0.25, 0.5, 0.8871], ["Ag", "2f", 0.25, 0.5, 0.3646]], "relaxed_in": "r²SCAN", "starting_structure": "a calculated one from the Open Quantum Materials Database"}, "ground_state": {"method": "r²SCAN", "program": "dft", "energy_above_hull_meV_per_atom": 88, "magnetic_order": "none"}, "notes_on_the_results": {"notes": ["The gradients are for atoms at rest. Vzz is the tensor's principal value of largest size, in 10²¹ V/m², and η its asymmetry. C_Q is the size of eQVzz/h, for ⁶³Cu, which has spin 3/2 and Q = −220 mb (Stone, IAEA, INDC(NDS)-0833, 2021). A site's number counts its element's sites in the structure's order. None is given as a value, since a gradient at Cu didn't settle.", "The gradient at Cu1 didn't settle, since its Vzz of about −0.13 changes by 0.07 on a coarser mesh of k-points.", "At Cu2, Vzz = +0.60 along c and η = 0.54, so ⁶³Cu has C_Q = 3.21 MHz and its NQR line at 1.68 MHz. A coarser mesh of k-points changes it by 9%.", "The gradient at Cu3 didn't settle, since its Vzz of about −0.07 changes by 0.06 on a coarser mesh of k-points.", "By Löwdin's projections, Cu2's d orbitals hold 9.83 electrons, and dxy + dx²−y² − (dxz + dyz)/2 − dz² is 0.00, with z along the axis of Vzz. These counts move charge from anions to cations, so they compare only between sites with like neighbours, and to about 0.03 electron. A positive imbalance makes Vzz more positive, but uneven p orbitals, which aren't counted, often outweigh it.", "Vzz at other sites: Ag +0.76.", "At another element's site that isn't called unsure, a coarser mesh of k-points may change the gradient by up to a quarter, or by 0.04 × 10²¹ V/m² where it is small.", "The remaining notes are on the crystal's structure and ground state.", "Another structure of this formula, one from OQMD in space group P4/nmm, lies 31 meV per atom below the crystal."]}, "run_times": {"this_property": ["r²SCAN single point with electric field gradients, 2 runs (8 atoms): 21 s (1,728 k-points) and 38 s (3,840 k-points) on 16 vCPUs (AMD EPYC).", "r²SCAN single point (8 atoms, 900 k-points): 54 s on 4 vCPUs (AMD EPYC).", "Together these used 19 vCPU-minutes."]}}